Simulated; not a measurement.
{"formula": "KH3Se2O8", "space_group": "P2_1/c", "property": "point defect", "of": {"defect": "Na on K's site"}, "method": {"name": "r²SCAN supercell at one k-point, searched from several starting structures in PBEsol, corrected for its size, and set against HSE06's band edges", "program": "VASP 6.6.1, with our DFT code for the band edges and the permittivity, and pydefect 0.10.1 for the correction"}, "notes": ["Charges from +2 to −2 were calculated, in a supercell of 112 atoms whose images lie 9.4 Å apart. There, at one mean-value k-point, away from Γ, VASP relaxed 17 defect structures with PBEsol, and then, with r²SCAN, the best at each charge that the defect held. A relaxation stops, often at its first step in the second functional, once it is predicted to gain under 4 meV more in the first or 8 meV in the second, and that gain is counted. One that runs out of steps may have up to 50 meV left. The size correction (after Kumagai and Oba) uses a static permittivity of 4.6 to 5.8 by axis.", "An electron that might trap itself beside it wasn't sought. This Na has its usual valence at a charge of 0, so at −2 the last electrons may be trapped on the host's atoms beside it. Only the nearest neighbours are listed, so longer bonds may be left out.", "The remaining notes are on the crystal's structure and ground state.", "The gap in r²SCAN is typically 20 to 30% too narrow, by our tests."], "caution": "Some of these results are doubtful; see the notes after them.", "structure": {"cell": {"a": 7.87, "b": 11.998, "c": 8.688, "beta": 111.07}, "sites": [["K", "4e", 0.1343, 0.2473, 0.0471], ["H", "4e", 0.2288, 0.5744, 0.4996], ["H", "4e", 0.2602, 0.6254, 0.8465], ["H", "4e", 0.3504, 0.571, 0.2029], ["Se", "4e", 0.0564, 0.4996, 0.2549], ["Se", "4e", 0.4315, 0.7163, 0.0763], ["O", "4e", 0.0485, 0.62, 0.7645], ["O", "4e", 0.0697, 0.1095, 0.278], ["O", "4e", 0.192, 0.0041, 0.649], ["O", "4e", 0.1933, 0.4964, 0.4625], ["O", "4e", 0.2497, 0.7098, 0.5442], ["O", "4e", 0.3782, 0.2206, 0.8802], ["O", "4e", 0.3975, 0.6345, 0.9066], ["O", "4e", 0.46, 0.626, 0.2347]], "relaxed_in": "r²SCAN", "starting_structure": "a measured one from the Crystallography Open Database"}, "values": {"stable_charges": null, "transition_levels": null, "formation_energy_with_fermi_level_at_valence_band_top_eV": null, "formation_energy_with_fermi_level_in_mid_gap_eV": null}, "ground_state": {"method": "r²SCAN", "program": "our DFT code", "energy_above_hull_meV_per_atom": 2, "magnetic_order": "none"}, "notes_on_the_results": {"notes": ["The band edges are HSE06's, by our DFT code, 5.8 eV apart. Aligned by the mean electrostatic potential, HSE06's valence-band top lies 0.84 eV below r²SCAN's, and its conduction-band bottom 0.51 eV above r²SCAN's, whose gap is 4.48 eV with the supercell's settings. Unless it is said below, a deep level stays put while those edges move, so its depth changes by that edge's shift.", "The defect's levels aren't settled, since at a charge of +2 a run didn't finish or didn't settle.", "The study goes on without counting those runs of the defect, so none of the numbers below is settled. That leaves no calculated state at a charge of +2, though one there may be stable. It may lie far lower, so any formation energy below may be far too high, and any charge beyond those that were calculated is a guess. As the Fermi level rises through the gap, the defect's charge goes from +1 to 0, then −2. (+1/0) lies 1.52 eV above the valence-band top and 4.31 eV below the conduction-band bottom: its hole traps itself on a pair of O that were 2.74 Å apart. That comes from the closed shell's own orbital, counted from the band edge, which avoids the self-interaction that spreads such a carrier. This level moves with that edge, so HSE06's shift is no part of its depth. This study doesn't try the perfect crystal, which may trap a hole as deeply by itself. (0/−2) lies 3.69 eV above the valence-band top and 2.14 eV below the conduction-band bottom. It takes more than one electron at once (negative U), and there the charge −1 lies 1.40 eV higher.", "At a charge of 0, it has 9 O at 2.55 to 3.25 Å, where K had 9 O at 2.78 to 3.10 Å. At a charge of −2, it has 5 O at 2.34 to 2.67 Å, where K had 9 O at 2.78 to 3.10 Å (of which 4 O are now 3.39 to 3.84 Å away), and lies 0.8 Å off the site, and one O atom has moved 1.5 Å off its site. At a charge of +1 the defect has the trapped hole. It is shared by two O, which close from 2.74 to 2.40 Å and hold 60% and 35% of its orbital. Two other bonds of 1.43 to 1.60 Å, each between one H and one O, shorten by between 0.37 and 0.56 Å.", "Formation energy, not settled: 0.30 eV with the Fermi level in mid-gap (−1.22 eV at the valence-band top and −3.97 eV at the conduction-band bottom), with chemical potentials, counted from the elements at 0 K, of −4.31 eV for Na and −4.63 eV for K, in equilibrium with solid KHSeO₄ from the Materials Project and solid NaHSeO₄ from the Materials Project. By these energies the crystal can't form from H₂ and O₂ at 1000 K and 1 bar (−0.71 eV for H and −1.10 eV for O), so the growth that needs the least of those gases is taken, whether or not it is the best. Where the energy is below zero, the defect would form until it had moved the Fermi level.", "At a charge of +1 the defect can capture an electron from the conduction-band bottom, which frees 4.31 eV. Its luminescence isn't settled, since its levels aren't, so these numbers are only for information. The atoms then move, by 5.9 amu^½ Å in mass-weighted distance, and give 2.02 eV to phonons, so the emission peaks at 2.29 eV. Of that relaxation, 0.37 eV is the correction for the cell's size, mostly for the ions' polarisation beyond it. The motion and its forces are only those within the cell. By the forces that set off that motion, the phonons' mean energy is 87 meV, and so the Huang–Rhys factor is 23. That makes the band 0.99 eV wide at half its height in the cold, and 1.02 eV at 300 K. The two states' parabolas cross 0.65 eV up, which is the classical barrier to capture without light. Any error in HSE06's gap passes into these energies.", "At a charge of +2 at least one starting structure didn't settle, or rearranged the whole cell, and is left out."], "on_the_method": {"known_error": "This sort of defect wasn't checked systematically, but donors' levels deeper than 0.1 eV were 0.4 eV from measured ones on average, and anion vacancies' 0.6 eV; formation energies were 0.5 eV off for Schottky and Frenkel pairs, nearly all in halides, and a like calculation of neutral oxygen vacancies was 0.8 eV off."}}, "run_times": {"this_property": ["Our DFT code, r²SCAN single point (56 atoms, 12 k-points): 16 s on 16 vCPUs (Intel Xeon).", "Our DFT code, HSE06 single point with band energies (56 atoms, 8 k-points, bands at 1 k-point): 4.1 min on 32 vCPUs (Intel Xeon).", "Our DFT code, r²SCAN single point with band energies (56 atoms, 24 k-points, bands at 4 k-points): 23 s on 16 vCPUs (Intel Xeon).", "Our DFT code, r²SCAN DFPT Γ-point phonons, permittivity and Born charges with their ground state (56 atoms, 12 k-points, further k-points of its own for the field's response): 4.4 min on 16 vCPUs (Intel Xeon).", "pydefect, finite-size charge corrections, 26 runs: 2 to 5 s each on 4 vCPUs, summing to 82 s.", "Its runs, timed or not, include those on the perfect crystal, and any on an element, but not those behind its hull of competing phases."]}}